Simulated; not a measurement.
{"formula": "Rb2NaPaTe4", "space_group": "P2/m", "property": "orbital make-up of the electronic states", "method": {"name": "r²SCAN+rVV10, with Löwdin's projections of the states", "program": "our DFT code", "known_error": "In our tests on 61 crystals, our DFT code and VASP agreed within 0.05 eV on a centre and 1 point on a share nine times in ten, but another choice of orbitals often changes a share by 10 to 60% of itself, and typically moves a centre by 0.1 eV, or by 0.3 for an early metal's d and 0.7 for a metal's p."}, "notes": ["Our DFT code projects the states on free atoms' orbitals, made orthogonal by Löwdin's method, and our own script averages over energy, so counts and shares are approximate.", "A shell's centre is the mean energy of the middle 80% of its filled states, over all its element's atoms, and its marks are the means around their 10% and 90% points. Its count includes its share of the bonds, so a formally empty shell has one too.", "Energies are from the valence-band top, and states are counted down to −12 eV, or −17 for Rb 4p, Pa 6d, Te 5s and Te 5p. A shell may have gaps between its marks, so its centre is a mean and needn't be a level. Weight in a distant band can pull a mark far out, and the centre too.", "In reality the 5f states of Pa are much changed by spin–orbit coupling and by correlation, which are left out, so their figures are only a rough guide.", "The shares of the highest filled and the lowest empty state are means over any states that are degenerate with them. Those within 0.3 eV can differ, since a flatter band nearby can outweigh that state.", "The rest of the states lies in shells that aren't named, such as most elements' outer s, or in no orbital, as between the atoms. Most metals' empty p shells aren't projected on, so their neighbours' counts and shares take in part of that weight.", "The d shell of Pa is wide enough to take in part of the neighbours' states, so its weight in the filled states can be too high.", "These states are calculated without spin–orbit coupling, which would split Rb 4p and Te 5p.", "The remaining notes are on the crystal's structure and ground state.", "Few compounds of Pa have been made, so a missing competing phase is likelier than usual.", "Without spin–orbit coupling, a narrow gap in r²SCAN+rVV10 of a compound of Sb, Te, Hg or Tl can be too wide as well as too narrow.", "With spin–orbit coupling a gap in r²SCAN+rVV10 is usually too narrow, so it needn't be nearer the real one than the gap without."], "values": {"filled_shells": {"Rb 4p": {"electrons_per_atom": 6.0, "centre_eV": -11.07, "lower_mark_eV": -11.5, "upper_mark_eV": -10.4}, "Pa 6d": {"electrons_per_atom": 2.8, "centre_eV": null, "lower_mark_eV": null, "upper_mark_eV": -1.1}, "Pa 5f": {"electrons_per_atom": 1.7, "centre_eV": -0.86, "lower_mark_eV": -1.8, "upper_mark_eV": -0.3}, "Te 5s": {"electrons_per_atom": 1.7, "centre_eV": -9.81, "lower_mark_eV": -10.7, "upper_mark_eV": -9.1}, "Te 5p": {"electrons_per_atom": 4.7, "centre_eV": -1.39, "lower_mark_eV": -2.6, "upper_mark_eV": -0.3}}, "shares_within_0.3_eV_of_the_valence_band_top_percent": {"Te 5p": 88, "Pa 5f": 9, "Pa 6d": 1, "the rest": 2}, "shares_within_0.3_eV_of_the_conduction_band_bottom_percent": {"Pa 5f": 95, "Pa 6d": 2, "Te 5p": 2, "the rest": 1}, "shares_of_the_highest_filled_state_percent": {"Te 5p": 96, "Pa 5f": 1, "the rest": 3}, "shares_of_the_lowest_empty_state_percent": {"Pa 5f": 98, "Te 5p": 1, "the rest": 1}}, "structure": {"cell": {"a": 7.904, "b": 4.607, "c": 8.699, "beta": 107.23}, "sites": [["Rb", "1a", 0, 0, 0], ["Rb", "1e", 0.5, 0.5, 0], ["Na", "1f", 0, 0.5, 0.5], ["Pa", "1g", 0.5, 0, 0.5], ["Te", "2m", 0.2601, 0, 0.7005], ["Te", "2n", 0.2829, 0.5, 0.302]], "relaxed_in": "r²SCAN+rVV10", "starting_structure": "a calculated one from the Alexandria database"}, "ground_state": {"method": "r²SCAN+rVV10", "program": "our DFT code", "energy_above_hull_meV_per_atom": 6, "magnetic_order": "none"}, "notes_on_the_results": {"notes": ["Part of Pa 6d lies far down, among the s bands, which pull its lower mark down to −9.9 eV, and can pull its centre too, which comes out at −2.97 eV, so neither is given as a value.", "The highest energy at which Rb 4p holds most of the states is −10.60 eV, with no empty range between that and the next filled states."]}, "run_times": {"this_property": ["Our DFT code, r²SCAN+rVV10 single point with density of states (8 atoms, 112 k-points, 672-point k-mesh for the density of states): 56 s on 16 vCPUs (Intel Xeon)."]}}